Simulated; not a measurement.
{"formula": "Pd6ZnSb2", "space_group": "P-62m", "property": "Mössbauer parameters", "of": {"nucleus": "121Sb"}, "method": {"name": "r²SCAN", "program": "dft", "known_error": "In our tests its isomer shifts missed 16 measured ones by 0.5 mm/s on average, and its quadrupole couplings missed 83 measured ones of various elements, three of them Sb's, by 10% in the median."}, "notes": ["The parameters are for atoms at rest. Velocities are for the γ ray of 37.13 keV. The coupling is eQVzz, for the ground level's tabulated quadrupole moment Q of −543 mb (Stone, IAEA, INDC(NDS)-0833, 2021).", "The isomer shift is against InSb, from the density at the nucleus by a straight line that is fitted to the measured shifts of 16 sites. In our tests that line put InSb itself at +0.47 mm/s, and not at zero. How well it ranks similar crystals hasn't been tested.", "Spin–orbit coupling is left out, which can move the gradients at and beside Sb. In our tests it moved some heavy elements' by next to nothing, and Bi's in Bi₂Se₃ by over half."], "structure": {"cell": {"a": 7.036, "c": 3.449}, "sites": [["Pd", "3f", 0.3824, 0, 0], ["Pd", "3g", 0.7352, 0, 0.5], ["Zn", "1a", 0, 0, 0], ["Sb", "2d", "1/3", "2/3", 0.5]], "relaxed_in": "r²SCAN", "starting_structure": "a calculated one from the Alexandria database"}, "values": {"sites": {"Sb": {"isomer_shift_mm_per_s": 1.21, "quadrupole_coupling_mm_per_s": -6.49, "Vzz_1e21_V_per_m2": 14.8, "asymmetry": 0, "Vzz_axis": "along c"}}}, "ground_state": {"method": "r²SCAN", "program": "dft", "energy_above_hull_meV_per_atom": 25, "magnetic_order": "none"}, "notes_on_the_results": {"notes": ["By Löwdin's projections, Sb's valence shell holds 1.57 s and 3.31 p electrons, of which the p orbital along the axis of Vzz holds 1.03 electrons, and the two across it 1.14 each on average. These counts move charge from anions to cations, so they compare only between sites with like neighbours, and to about 0.03 electron. In our tests an imbalance of under 0.2 electron followed the gradient poorly. In a few test crystals an s electron was worth about −19 mm/s of shift, and a p electron +1."]}, "run_times": {"this_property": ["r²SCAN single point with electric field gradients (9 atoms, 3,456 k-points): 27 s on 16 vCPUs (AMD EPYC).", "r²SCAN single point with electric field gradients (9 atoms, 1,458 k-points): 46 s on 4 vCPUs (AMD EPYC).", "r²SCAN single point (9 atoms, 686 k-points): 41 s on 4 vCPUs (AMD EPYC).", "Together these used 13 vCPU-minutes."]}}